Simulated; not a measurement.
{"material": "Lu₅Si₃ on ZnO(000-1)", "family": "contacts to zinc oxide and gallium oxide", "design": {"semiconductor": "ZnO", "face": "(000-1)", "contact": "Lu5Si3"}, "name": "Lu₅Si₃ on ZnO(000-1)", "semiconductor": "ZnO", "semiconductor_face": "(000-1)", "contact": "Lu5Si3", "contact_structure": "relaxed from COD 7222809", "contact_space_group": "P6_3/mcm", "spin": "none, so any magnetic order is left out", "terminating_element": null, "segregated_element": null, "method": "Periodic cells of alternating semiconductor and contact, each with two interfaces and its own orientation of the contact, which takes the strain. The learned potential PET-MAD chose each cell's endings and arrangement. Our DFT code then relaxed all but the semiconductor's middle in r²SCAN (PAW, 480 eV). That build's own runs of the bulk crystals set its energies and levels against tables of the crystals' lattices, energies of formation and HSE06 band edges. A barrier joins r²SCAN's Fermi level to the bulk's HSE06 band edges through the electrostatic potential in that middle, with spin–orbit coupling in the valence edge. It is the named face's, and the interface energy is the mean of that face's and the opposite one's. The interface energy is against the bulk semiconductor and the strained contact, whose strain energy is the learned potential's, at the chemical potentials given, which are in the middle of any range that is left free, and against the pure element for any added atoms. That with no reservoir has each cell at the potentials that favour it least, of those that the two crystals allow. A relaxation has settled once its forces are under 0.12 eV/Å and the next step promises under 0.03 eV, or once they are under 0.35 eV/Å and two steps have gained under 0.03 eV.", "check_against_measurements": {"summary": "This method failed its comparison with measurements on such contacts. Against published electron barriers of 28 contacts on ZnO and β-Ga₂O₃, it was 0.57 eV off (root mean square), and 0.28 eV too low on average. The difference between two contacts was 0.75 eV off, which is worse than the 0.25 eV of predicting none, as it makes barriers vary with the metal far more than measured ones do. Compounds and interface energies are unchecked. That comparison came before the search was made to favour stoichiometric faces, and a rerun of most of its cases was still worse than predicting none. The calculated gaps of ZnO and β-Ga₂O₃ are only 2.50 and 4.19 eV, against a measured 3.35 (as quoted in Allen's thesis, University of Canterbury, 2008) and 4.88 (as quoted by Mock et al., Physical Review B 96, 245205, 2017), so hole barriers are probably too low. So these values are this method's, and aren't known to be a real contact's.", "properties": {}}, "notes": ["on this polar face the barrier is rough, as the potential's slope in the semiconductor's middle is followed in a straight line to the face", "the 4f electrons of Lu are held in the core, as for a trivalent atom", "every interface is clean and at 0 K; the search lets the outer 3 to 4 Å of each crystal mix, which for a reactive metal can take up most or all of the contact, as that may be only 11 Å thick", "the search is short and can miss the lowest arrangement, and the barriers have no image lowering or band bending", "the k-mesh is shifted to leave out the zone's centre, so states at a band's very edge aren't sampled; a negative barrier means that the Fermi level lies in the band, and its size is rough", "VASP supplied the band edges' small steps from the k-mesh to the true extrema, and the spin–orbit shift", "in choosing the cells, any more or less O than a stoichiometric face has was priced at whichever end of the semiconductor's range of chemical potentials favours it least", "the search could add or remove outer atoms, so the element that meets the contact needn't be the one that usually ends this face"], "caution": "Some of these results are doubtful; see the notes after them.", "electron_barrier_eV": -0.24, "hole_barrier_eV": 2.74, "hse06_band_gap_eV": 2.5, "interface_energy_J_per_m2": -5.41, "interface_energy_with_no_reservoir_J_per_m2": -3.3, "values_are": "means over the cells", "cells_without_a_result": 0, "barrier_standard_error_eV": 0.27, "barrier_standard_error_is": "from the 0.27 eV by which such a contact's cells usually scatter", "chemical_potentials_against_the_elements_eV": {"Zn": -1.64, "O": -1.64, "Lu": -0.62, "Si": -1.04}, "cells": [{"contact_face": "(0001)", "contact_strains_percent": [4.5, 4.5], "area_angstrom2": 63.6, "formula": "Lu26O63Si12Zn55", "electron_barrier_eV": -0.24, "hole_barrier_eV": 2.74, "interface_energy_J_per_m2": -5.41, "rough_electron_barrier_at_the_opposite_face_eV": -0.05, "depth_of_the_deepest_atom_whose_bonding_differs_from_the_bulks_angstrom": 5.6, "k_mesh": [4, 4, 1], "largest_force_eV_per_angstrom": 0.112, "relaxation_settled": true, "thickest_mixed_layer_angstrom": 4.3, "contact_atoms": 38, "contact_atoms_over_3.6_angstrom_from_the_semiconductors": 9, "structure_from_the_learned_potential": {"lattice_angstrom": [[6.478, 5.61, 0.0], [-8.097, 2.805, 0.0], [1.597, 1.916, 36.008]], "species": ["O", "Si", "O", "Lu", "Si", "O", "Lu", "Lu", "Lu", "O", "O", "O", "O", "O", "O", "O", "Lu", "Lu", "Lu", "O", "Lu", "O", "O", "O", "Zn", "Zn", "Zn", "Zn", "Zn", "Zn", "Zn", "Zn", "Zn", "Zn", "Zn", "Zn", "Zn", "Zn", "O", "O", "O", "O", "O", "O", "O", "Zn", "Zn", "Zn", "Zn", "Zn", "Zn", "Zn", "O", "O", "O", "O", "O", "O", "O", "Zn", "Zn", "Zn", "Zn", "Zn", "Zn", "Zn", "O", "O", "O", "O", "O", "O", "O", "Zn", "Zn", "Zn", "Zn", "Zn", "Zn", "Zn", "O", "O", "O", "O", "O", "O", "O", "Zn", "Zn", "Zn", "Zn", "Zn", "Zn", "Zn", "O", "O", "O", "O", "O", "O", "O", "Zn", "Zn", "Zn", "Zn", "Zn", "Zn", "Zn", "O", "O", "O", "O", "O", "O", "O", "Lu", "Zn", "Zn", "Zn", "Zn", "O", "O", "O", "Lu", "Zn", "Lu", "Si", "Lu", "O", "Lu", "O", "O", "Zn", "O", "Lu", "Lu", "Lu", "Si", "Si", "Si", "Lu", "Lu", "Lu", "Si", "Si", "Lu", "Lu", "Si", "Lu", "Lu", "Si", "Si", "Lu", "Lu", "Lu", "Si"], "cartesian_positions_angstrom": [[0.993, 3.12, -14.249], [-3.955, 3.261, -14.143], [-6.971, 3.326, -13.239], [-2.184, 7.608, -13.178], [-3.074, 4.986, -12.935], [3.952, 3.518, -12.845], [-2.06, 2.278, -12.113], [1.578, 2.403, -12.081], [0.929, 7.358, -12.302], [-1.417, 0.31, -11.57], [1.815, 5.309, -12.439], [-0.978, 6.684, -11.531], [-2.757, 4.459, -11.313], [-0.26, 3.063, -11.34], [-3.8, 1.896, -10.93], [-6.165, 3.377, -10.827], [-0.687, 4.943, -10.266], [3.115, 5.142, -10.66], [0.048, -0.174, -9.928], [2.805, 3.011, -10.298], [-4.342, 3.876, -9.934], [4.562, 5.077, -8.997], [-1.014, 6.527, -8.78], [1.308, 5.177, -9.368], [1.742, 3.359, -8.543], [-2.861, 6.255, -8.001], [0.987, 6.837, -8.169], [-2.68, 0.94, -7.812], [-0.326, 2.206, -7.698], [-6.366, 3.674, -7.558], [-2.354, 3.695, -7.805], [-4.838, 2.762, -5.626], [-3.266, 5.589, -5.667], [-1.61, 2.758, -5.556], [-0.049, 5.623, -5.275], [-0.026, 0.095, -5.683], [1.652, 2.854, -5.692], [3.223, 5.582, -5.628], [-6.431, 3.765, -4.941], [3.238, 3.733, -4.931], [-3.243, 3.717, -4.949], [-1.651, 6.614, -4.967], [-1.631, 0.911, -4.87], [0.034, 3.742, -4.916], [1.603, 6.542, -4.912], [-6.478, 3.74, -2.929], [3.239, 3.74, -2.929], [-3.239, 3.74, -2.929], [-1.619, 6.545, -2.929], [-1.619, 0.935, -2.929], [0.0, 3.74, -2.929], [1.619, 6.545, -2.929], [-4.858, 2.805, -2.296], [-3.239, 5.61, -2.296], [-1.619, 2.805, -2.296], [0.0, 5.61, -2.296], [0.0, 0.0, -2.296], [1.619, 2.805, -2.296], [3.239, 5.61, -2.296], [-4.858, 2.805, -0.316], [-3.239, 5.61, -0.316], [-1.619, 2.805, -0.316], [0.0, 5.61, -0.316], [0.0, 0.0, -0.316], [1.619, 2.805, -0.316], [3.239, 5.61, -0.316], [-6.478, 3.74, 0.316], [3.239, 3.74, 0.316], [-3.239, 3.74, 0.316], [-1.619, 6.545, 0.316], [-1.619, 0.935, 0.316], [0.0, 3.74, 0.316], [1.619, 6.545, 0.316], [-6.478, 3.74, 2.296], [3.239, 3.74, 2.296], [-3.239, 3.74, 2.296], [-1.619, 6.545, 2.296], [-1.619, 0.935, 2.296], [0.0, 3.74, 2.296], [1.619, 6.545, 2.296], [-4.858, 2.805, 2.929], [-3.239, 5.61, 2.929], [-1.619, 2.805, 2.929], [0.0, 5.61, 2.929], [0.0, 0.0, 2.929], [1.619, 2.805, 2.929], [3.239, 5.61, 2.929], [-4.861, 2.786, 4.882], [-3.239, 5.655, 4.896], [-1.611, 2.81, 4.878], [-0.039, 5.594, 4.902], [0.044, -0.035, 4.893], [1.62, 2.798, 4.941], [3.22, 5.607, 4.883], [-6.456, 3.713, 5.573], [3.244, 3.763, 5.568], [-3.244, 3.757, 5.476], [-1.624, 6.541, 5.633], [-1.602, 0.92, 5.454], [-0.019, 3.738, 5.564], [1.595, 6.528, 5.538], [-1.513, 0.883, 7.363], [-3.257, 3.829, 7.391], [1.532, 6.463, 7.476], [-0.102, 3.704, 7.545], [-6.356, 3.651, 7.546], [3.24, 3.869, 7.548], [-1.642, 6.537, 7.634], [1.607, 2.798, 7.937], [-1.726, 2.748, 8.139], [-8.062, 2.826, 8.202], [-3.279, 5.602, 8.218], [3.284, 5.748, 8.19], [-0.036, 5.566, 8.257], [-4.727, 2.712, 8.244], [-3.117, 1.89, 9.575], [1.637, 2.643, 9.879], [-4.072, 5.351, 10.032], [-0.024, 0.484, 10.121], [0.055, 5.421, 10.236], [1.819, 6.436, 10.826], [-3.673, 3.559, 10.93], [-0.812, 7.187, 10.997], [-5.506, 2.62, 11.651], [-0.025, 3.025, 11.458], [2.649, 4.717, 11.754], [-1.581, 1.128, 11.987], [-2.192, 6.99, 12.657], [-4.017, 5.812, 12.713], [-2.69, 3.804, 12.843], [-1.088, 5.225, 13.058], [-4.29, 2.249, 13.434], [0.402, 1.512, 13.471], [2.175, 4.983, 13.849], [2.921, 3.014, 14.579], [0.212, 5.44, 14.663], [3.724, 6.461, 14.71], [-4.741, 2.913, 15.042], [-0.518, 2.758, 15.418], [-2.697, 6.928, 15.405], [-2.648, 4.279, 16.391], [-7.316, 3.148, 16.157], [4.251, 4.491, 17.813], [-0.892, 6.197, 18.189], [-1.522, 1.762, 17.498], [1.9, 7.23, 17.803], [0.7, 3.73, 17.925], [-5.178, 4.644, 17.756], [-2.434, 3.891, 19.504], [-7.334, 3.379, 19.384], [-4.786, 2.735, 20.562], [-2.365, 6.768, 20.155], [2.892, 3.098, 20.788], [4.018, 6.602, 21.671], [0.534, 5.858, 20.981], [-0.046, 2.914, 20.782]]}, "structure_relaxed_in_r2scan": {"lattice_angstrom": [[6.478, 5.61, 0.0], [-8.097, 2.805, 0.0], [1.613, 2.055, 36.146]], "species": ["O", "Si", "O", "Lu", "Si", "O", "Lu", "Lu", "Lu", "O", "O", "O", "O", "O", "O", "O", "Lu", "Lu", "Lu", "O", "Lu", "O", "O", "O", "Zn", "Zn", "Zn", "Zn", "Zn", "Zn", "Zn", "Zn", "Zn", "Zn", "Zn", "Zn", "Zn", "Zn", "O", "O", "O", "O", "O", "O", "O", "Zn", "Zn", "Zn", "Zn", "Zn", "Zn", "Zn", "O", "O", "O", "O", "O", "O", "O", "Zn", "Zn", "Zn", "Zn", "Zn", "Zn", "Zn", "O", "O", "O", "O", "O", "O", "O", "Zn", "Zn", "Zn", "Zn", "Zn", "Zn", "Zn", "O", "O", "O", "O", "O", "O", "O", "Zn", "Zn", "Zn", "Zn", "Zn", "Zn", "Zn", "O", "O", "O", "O", "O", "O", "O", "Zn", "Zn", "Zn", "Zn", "Zn", "Zn", "Zn", "O", "O", "O", "O", "O", "O", "O", "Lu", "Zn", "Zn", "Zn", "Zn", "O", "O", "O", "Lu", "Zn", "Lu", "Si", "Lu", "O", "Lu", "O", "O", "Zn", "O", "Lu", "Lu", "Lu", "Si", "Si", "Si", "Lu", "Lu", "Lu", "Si", "Si", "Lu", "Lu", "Si", "Lu", "Lu", "Si", "Si", "Lu", "Lu", "Lu", "Si"], "cartesian_positions_angstrom": [[1.017, 3.086, -14.327], [-3.878, 3.181, -14.228], [-6.985, 3.283, -13.351], [-2.198, 7.601, -13.252], [-3.102, 5.0, -13.104], [3.878, 3.521, -12.944], [-2.088, 2.236, -12.155], [1.529, 2.33, -12.177], [0.915, 7.347, -12.404], [-1.434, 0.28, -11.648], [1.788, 5.312, -12.519], [-0.986, 6.678, -11.656], [-2.788, 4.434, -11.489], [-0.282, 3.05, -11.491], [-3.831, 1.863, -11.008], [-6.172, 3.328, -10.954], [-0.723, 4.926, -10.47], [3.102, 5.055, -10.793], [0.052, -0.246, -10.06], [2.748, 2.942, -10.442], [-4.336, 3.844, -10.082], [4.595, 4.85, -9.205], [-0.975, 6.459, -8.951], [1.296, 5.097, -9.516], [1.585, 3.21, -8.767], [-2.752, 6.146, -8.035], [1.008, 6.804, -8.45], [-2.571, 0.466, -7.842], [-0.325, 1.985, -7.697], [-6.362, 3.542, -7.612], [-2.187, 3.648, -7.993], [-4.853, 2.86, -5.474], [-3.244, 5.657, -5.7], [-1.577, 2.813, -5.624], [-0.062, 5.654, -5.211], [-0.034, 0.13, -5.696], [1.631, 2.813, -5.705], [3.231, 5.614, -5.581], [-6.465, 3.778, -4.868], [3.215, 3.74, -4.935], [-3.212, 3.768, -4.942], [-1.636, 6.669, -4.921], [-1.646, 0.968, -4.862], [0.051, 3.783, -4.902], [1.605, 6.584, -4.933], [-6.478, 3.74, -2.929], [3.239, 3.74, -2.929], [-3.239, 3.74, -2.929], [-1.619, 6.545, -2.929], [-1.619, 0.935, -2.929], [0.0, 3.74, -2.929], [1.619, 6.545, -2.929], [-4.858, 2.805, -2.296], [-3.239, 5.61, -2.296], [-1.619, 2.805, -2.296], [0.0, 5.61, -2.296], [0.0, 0.0, -2.296], [1.619, 2.805, -2.296], [3.239, 5.61, -2.296], [-4.858, 2.805, -0.316], [-3.239, 5.61, -0.316], [-1.619, 2.805, -0.316], [0.0, 5.61, -0.316], [0.0, 0.0, -0.316], [1.619, 2.805, -0.316], [3.239, 5.61, -0.316], [-6.478, 3.74, 0.316], [3.239, 3.74, 0.316], [-3.239, 3.74, 0.316], [-1.619, 6.545, 0.316], [-1.619, 0.935, 0.316], [0.0, 3.74, 0.316], [1.619, 6.545, 0.316], [-6.478, 3.74, 2.296], [3.239, 3.74, 2.296], [-3.239, 3.74, 2.296], [-1.619, 6.545, 2.296], [-1.619, 0.935, 2.296], [0.0, 3.74, 2.296], [1.619, 6.545, 2.296], [-4.858, 2.805, 2.929], [-3.239, 5.61, 2.929], [-1.619, 2.805, 2.929], [0.0, 5.61, 2.929], [0.0, 0.0, 2.929], [1.619, 2.805, 2.929], [3.239, 5.61, 2.929], [-4.866, 2.776, 4.884], [-3.245, 5.65, 4.905], [-1.606, 2.802, 4.883], [-0.038, 5.576, 4.906], [0.043, -0.042, 4.898], [1.622, 2.794, 4.957], [3.224, 5.598, 4.89], [-6.456, 3.705, 5.567], [3.243, 3.759, 5.575], [-3.246, 3.743, 5.453], [-1.619, 6.53, 5.611], [-1.601, 0.914, 5.452], [-0.02, 3.726, 5.572], [1.594, 6.517, 5.525], [-1.521, 0.866, 7.373], [-3.258, 3.805, 7.372], [1.526, 6.446, 7.47], [-0.098, 3.671, 7.578], [-6.372, 3.639, 7.553], [3.239, 3.866, 7.581], [-1.632, 6.513, 7.63], [1.618, 2.787, 7.937], [-1.74, 2.723, 8.131], [-8.071, 2.795, 8.176], [-3.271, 5.576, 8.157], [3.272, 5.761, 8.177], [-0.027, 5.544, 8.253], [-4.724, 2.695, 8.215], [-3.15, 1.902, 9.568], [1.666, 2.422, 9.876], [-4.003, 5.474, 10.039], [0.009, 0.462, 10.13], [0.047, 5.4, 10.248], [1.84, 6.418, 10.812], [-3.723, 3.551, 10.92], [-0.812, 7.164, 11.001], [-5.525, 2.58, 11.621], [0.0, 3.076, 11.47], [2.649, 4.693, 11.742], [-1.547, 1.155, 11.991], [-2.222, 6.979, 12.604], [-4.048, 5.829, 12.748], [-2.774, 3.832, 12.825], [-1.158, 5.216, 13.08], [-4.324, 2.282, 13.433], [0.411, 1.512, 13.484], [2.156, 5.027, 13.835], [2.878, 3.082, 14.574], [0.187, 5.439, 14.624], [3.675, 6.475, 14.685], [-4.759, 2.951, 15.022], [-0.515, 2.764, 15.409], [-2.726, 6.985, 15.365], [-2.658, 4.331, 16.354], [-7.311, 3.133, 16.207], [4.261, 4.479, 17.816], [-0.9, 6.245, 18.181], [-1.478, 1.815, 17.494], [1.896, 7.245, 17.817], [0.697, 3.763, 17.944], [-5.147, 4.599, 17.805], [-2.403, 3.966, 19.5], [-7.298, 3.416, 19.436], [-4.722, 2.806, 20.534], [-2.367, 6.792, 20.179], [2.893, 3.216, 20.844], [4.024, 6.716, 21.784], [0.59, 5.948, 21.054], [-0.03, 2.974, 20.834]]}}], "notes_on_the_results": {"notes": ["in cell 1 one or more of the contact's atoms have at least four O neighbours, as in their oxide, which the mixed layer's thickness can miss; the barrier is that of this reacted interface", "in cell 1 the two interfaces together hold much more O than the semiconductor's formula gives, as the search could add and remove atoms; a real contact with less O to draw on could have another barrier", "at electron barriers under 0.37 eV the Fermi level is inside r²SCAN's own conduction band, whose electrons may hold the barrier up", "in its cell the two crystals have mixed, so the interface isn't abrupt: the barrier there is that of the mixed layer found, and not of the contact's own crystal and face, and the interface energy includes the heat of that reaction, as far as this thin cell and short search let it go", "the search could add or remove atoms at the chemical potentials given, as if from a reservoir, and the interface energy includes what that gained; had the two crystals been their only source, with pure elements left over, the same cells would give −3.30 J/m², or less if those elements reacted in turn", "the bulk lattices, and any relaxation that isn't's, with its printed forces, are from older builds, which hold a lanthanide's 4f shell in the core by other PAW files: pslibrary's, with an added f projector"]}, "run_times": ["structure search with the learned potential PET-MAD (156 atoms): 669 s on 16 vCPUs (AMD EPYC).", "r²SCAN relaxation in our DFT code (156 atoms): 1,015 s on 16 vCPUs (Intel Xeon).", "r²SCAN single point of a contact's cell in our DFT code (156 atoms): 95 s on 32 vCPUs (AMD EPYC).", "r²SCAN single point of the bulk semiconductor in our DFT code (4 atoms): 3 s on 16 vCPUs (AMD EPYC).", "r²SCAN single points of the bulk references in our DFT code, 5 runs (2 to 16 atoms): 3 to 45 s each on 8 vCPUs (AMD EPYC, Intel Xeon).", "r²SCAN single points of the bulk references in our DFT code (2 atoms): 5 s on 16 vCPUs (AMD EPYC)."]}